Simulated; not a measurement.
{"formula": "BaNiO2", "space_group": "Cmcm", "property": "point defect", "of": {"defect": "interstitial H"}, "method": {"name": "DD-RSH-CAM supercell at one k-point, with the atoms held where r²SCAN left them after a search in PBEsol, and corrected for its size", "program": "VASP 6.6.1, with our DFT code for the band gap and the permittivities, and pydefect 0.10.1 for the correction", "known_error": "Hydrogen's levels were 0.13 eV from measured ones on average in eight semiconductors."}, "notes": ["Charges from +1 to −3 were calculated, in a supercell of 48 atoms whose images lie 9.5 Å apart. There, at one mean-value k-point, away from Γ, VASP relaxed 17 defect structures with PBEsol, and then, with r²SCAN, the best at each charge that the defect held. A relaxation stops, often at its first step in the second functional, once it is predicted to gain under 4 meV more in the first or 8 meV in the second, and that gain is counted. One that runs out of steps may have up to 50 meV left. The size correction (after Kumagai and Oba) uses a static permittivity of 11 to 74 by axis."], "caution": "Some of these results are doubtful; see the notes after them.", "structure": {"cell": {"a": 5.707, "b": 9.254, "c": 4.75}, "sites": [["Ba", "4c", 0, 0.3449, 0.25], ["Ni", "4a", 0, 0, 0], ["O", "8g", 0.2192, 0.0795, 0.25]], "relaxed_in": "r²SCAN", "starting_structure": "a calculated one from the Materials Project"}, "values": {"stable_charges": null, "transition_levels": null}, "ground_state": {"method": "r²SCAN", "program": "our DFT code", "energy_above_hull_meV_per_atom": 0, "magnetic_order": "none"}, "notes_on_the_results": {"notes": ["VASP then ran DD-RSH-CAM on five of the defect's structures and on the perfect cell, with the atoms held. Those are the states that were stable in r²SCAN or might become so, and the hybrid hasn't tested any other charge. The valence-band top is the perfect cell's highest level, moved by r²SCAN's step from its k-point to the true top, and the gap of 4.6 eV is DD-RSH-CAM's by our DFT code. DD-RSH-CAM's share of exact exchange falls from 100% at short range to 19% at long range, which is the inverse of the crystal's electronic permittivity, and is half way between at 0.4 Å. Where a band edge is made of d levels whose shell isn't full, DD-RSH-CAM's gap can be far too wide: by 1 to 3 eV in the monoxides from MnO to NiO (Liu et al., 2020, J. Phys.: Condens. Matter 32, 015502). In our tests it is 0.7 eV too wide in TiO₂, whose shell is empty, and in LiCoO₂, whose cobalt has no moment, it is 6.5 eV where HSE06 gives 4.2.", "Its levels in DD-RSH-CAM aren't settled, since not every run finished soundly.", "Counting from the valence-band top, the study from r²SCAN's energies, in HSE06's gap of 2.7 eV, has (+1/0) at 1.32 eV; (0/−1) at 1.34 eV; (−1/−2) at 2.28 eV. That puts (+1/0) 1.36 eV, (0/−1) 1.34 eV and (−1/−2) 0.40 eV below HSE06's conduction-band bottom. Not all of that study's levels are settled.", "These further numbers aren't settled. By DD-RSH-CAM's own states, at +1, 0, −2 and −3, (+1/0) lies 1.85 eV above the valence-band top, and (0/−2) lies 1.40 eV below the conduction-band bottom.", "Only its likeliest places were calculated, so a lower one may have been missed. The host's Ni may turn high-spin beside a defect, which wasn't sought, so lower states may have been missed.", "The remaining notes are on the crystal's structure and ground state.", "At its size, the gap in r²SCAN is typically 20 to 40% too narrow, by our tests, and can be under half the real one."]}, "run_times": {"this_property": ["Our DFT code, r²SCAN DFPT permittivity and Born charges with their ground state (8 atoms, 216 k-points, further k-points of its own for the field's response): 30 s on 16 vCPUs (AMD EPYC).", "Our DFT code, RPA@r²SCAN dielectric matrix at one q-point with its ground state (8 atoms, 6 k-points, 1,126 empty bands, 150 eV screening cutoff): 16 s on 16 vCPUs (AMD EPYC).", "Our DFT code, DD-RSH-CAM single point (8 atoms, 126 k-points): 59 s on 16 vCPUs (AMD EPYC).", "Our DFT code, DD-RSH-CAM's screened stand-in single point with band energies, 2 runs (8 atoms, 126 k-points): 59 s (bands at 1 k-point) and 85 s (bands at 5 k-points) on 16 vCPUs (AMD EPYC).", "Our DFT code, r²SCAN single point (8 atoms, 72 k-points): 6 s on 4 vCPUs (AMD EPYC).", "Our DFT code, HSE06 single point with band energies (8 atoms, 126 k-points, bands at 5 k-points): 72 s on 16 vCPUs (AMD EPYC).", "Our DFT code, r²SCAN single point with band energies (8 atoms, 180 k-points, bands at 4 k-points): 7 s on 4 vCPUs (AMD EPYC).", "Our DFT code, r²SCAN DFPT Γ-point phonons, permittivity and Born charges with their ground state (8 atoms, 216 k-points, further k-points of its own for the field's response): 41 s on 16 vCPUs (AMD EPYC).", "Our DFT code, r²SCAN DFPT Γ-point phonons with their ground state (8 atoms, 756 k-points): 35 s on 16 vCPUs (AMD EPYC).", "pydefect, finite-size charge corrections, 23 runs: 2 to 3 s each on 4 vCPUs, summing to 56 s.", "Its runs, timed or not, include those on the perfect crystal, and the semilocal search for the defect's structures."]}}